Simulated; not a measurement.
{"formula": "Na3SiTe3", "space_group": "P2_1/c", "property": "spin–orbit splittings at the band edges", "method": {"name": "r²SCAN with spin–orbit coupling", "program": "dft", "known_error": "In our tests on 11 semiconductors with no atom heavier than tellurium, r²SCAN's split-off energies were typically 5% under the measured ones (in Carrier and Wei, arXiv:cond-mat/0403409), while its gaps are usually too narrow, and its spin splittings have had only one test against measurement (Sakano et al., arXiv:1205.3005)."}, "notes": ["The bands, and so the gap, were made self-consistent with spin–orbit coupling, with no atom moved.", "The crystal has an inversion, which with time reversal keeps every level twofold, so no band's spins are split.", "Coordinates of k are in the reciprocal axes of the conventional cell.", "The remaining notes are on the crystal's structure and ground state.", "The gap in r²SCAN+rVV10 is typically 20 to 30% too narrow, by our tests."], "caution": "The crystal's structure or ground state is in some doubt; see the notes after the results.", "structure": {"cell": {"a": 8.765, "b": 12.671, "c": 8.837, "beta": 119.93}, "sites": [["Na", "4e", 0.0053, 0.1543, 0.4845], ["Na", "4e", 0.2284, 0.0601, 0.2049], ["Na", "4e", 0.4685, 0.7265, 0.7543], ["Si", "4e", 0.3527, 0.0088, 0.8863], ["Te", "4e", 0.165, 0.6242, 0.4287], ["Te", "4e", 0.2496, 0.1935, 0.8867], ["Te", "4e", 0.3472, 0.5265, 0.1042]], "relaxed_in": "r²SCAN+rVV10", "starting_structure": "a measured one from the Crystallography Open Database"}, "values": {"r²SCAN_gap_without_the_coupling_eV": 2.34, "r²SCAN_gap_with_the_coupling_eV": 2.29, "valence_top_at": "near k = (0.25, 0, −0.5)", "conduction_bottom_at": "near k = (0.22, 0, −0.31)", "valence_spin_splitting_meV": 0, "valence_spin_splitting_coefficient_α_eV_Å": 0, "conduction_spin_splitting_meV": 0, "conduction_spin_splitting_coefficient_α_eV_Å": 0}, "ground_state": {"method": "r²SCAN+rVV10", "program": "dft", "energy_above_hull_meV_per_atom": 4, "magnetic_order": "none"}, "notes_on_the_results": {"notes": ["Without the coupling, neither edge is a threefold level that lies clear of the other bands, so no split-off energy is given.", "The remaining notes are on the crystal's structure and ground state.", "Learned potentials relaxed some other structures of this formula and put them higher, and DFT didn't calculate them, so one may still be lower."]}, "run_times": {"this_property": ["r²SCAN single point (28 atoms, 16 k-points): 23 s on 4 vCPUs (AMD EPYC).", "r²SCAN single point (28 atoms, 48 k-points): 14 s on 16 vCPUs (AMD EPYC).", "r²SCAN single point with band energies, 3 runs (28 atoms, 16 k-points): from 18 s (bands at 20 k-points) to 37 s (bands at 49 k-points) on 16 vCPUs (AMD EPYC), summing to 87 s.", "r²SCAN+SOC single point with band energies (28 atoms, 16 k-points, with a search for the band edges over many further k-points): 35 s on 16 vCPUs (AMD EPYC).", "Together these used 38 vCPU-minutes."]}}